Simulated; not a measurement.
{"formula": "TlNb3VCl11", "space_group": "Pnma", "property": "effective masses", "method": {"name": "r²SCAN+U without spin–orbit coupling or phonons, as the bare bands' conductivity masses, averaged over each edge's carriers at 300 K", "program": "The DFT code and BoltzTraP2 26.3.1"}, "notes": ["The layers lie in the bc plane.", "A carrier's mass is the harmonic mean over directions.", "The distance to the next band is the least at one k-point, among the states within 0.1 eV of the edge.", "The masses are averaged over magnetic domains.", "Spin–orbit coupling on its heavy atoms can change the masses markedly.", "The moments are held in their order, which a real crystal may have lost at 300 K. Another order, even of nearly the same energy, can halve or double a heavy mass.", "Values are capped at 50 mₑ. A heavier mass is only rough, and the interpolation's noise can make it far too light.", "The calculated cell is nearly 4 copies of a smaller one. That folds the bands, so the next band can be the same one, brought from another wavevector.", "These masses can depend strongly on the U, and with the same U two codes differed by a quarter in one of our tests. Real carriers in such a crystal may hop as small polarons, which are left out.", "The remaining notes are on the crystal's structure and ground state.", "In our tests on five chlorides and bromides, the gap in r²SCAN with a U was up to 1.5 eV too narrow.", "r²SCAN+U can choose the wrong magnetic order, or give one to a crystal that really has none."], "caution": "Some of these results are doubtful; see the notes after them.", "structure": {"cell": {"a": 13.106, "b": 6.837, "c": 17.249}, "sites": [["Tl", "4c", 0.0432, 0.25, 0.2311], ["Nb", "4c", 0.311, 0.25, 0.8512], ["Nb", "8d", 0.2471, 0.5446, 0.4843], ["V", "4c", 0.3192, 0.25, 0.6608], ["Cl", "4c", 0.1392, 0.25, 0.9072], ["Cl", "4c", 0.173, 0.25, 0.5681], ["Cl", "4c", 0.3245, 0.25, 0.4136], ["Cl", "4c", 0.3429, 0.25, 0.0778], ["Cl", "4c", 0.4632, 0.25, 0.7527], ["Cl", "8d", 0.0855, 0.5023, 0.4154], ["Cl", "8d", 0.105, 0.0053, 0.0769], ["Cl", "8d", 0.2438, 0.0079, 0.7523]], "relaxed_in": "r²SCAN+U (U = 1 eV on V)", "starting_structure": "a measured one from the Crystallography Open Database"}, "values": {"electron_mass_mₑ": 47, "electron_masses_by_direction_mₑ": {"along b": 24, "along a": "over 50", "along c": "over 50"}, "electron_mass_within_layers_mₑ": 43, "electron_density_of_states_mass_mₑ": 9.3, "effective_density_of_conduction_states_at_300_K_per_cm3": 7.1e+20, "distance_to_the_next_conduction_band_of_its_spin_eV": 0.0, "hole_mass_mₑ": 31, "hole_masses_by_direction_mₑ": {"along b": 23, "along c": 30, "along a": "over 50"}, "hole_mass_within_layers_mₑ": 26, "hole_density_of_states_mass_mₑ": 7.5, "effective_density_of_valence_states_at_300_K_per_cm3": 5.2e+20, "distance_to_the_next_valence_band_of_its_spin_eV": 0.0}, "ground_state": {"method": "r²SCAN+U", "program": "dft", "energy_above_hull_meV_per_atom": 0, "magnetic_order": "antiferromagnetic"}, "notes_on_the_results": {"notes": ["Electrons: 24.3 mₑ along b, 56 along a and 190 along c, with a harmonic mean of 46.5. Within the layers the mass runs from 24.3 mₑ along b to 190 along c, with a harmonic mean of 42.9, or 32.7 with the heavier counted as 50. Their density-of-states mass, with all bands and valleys, is 9.30 mₑ. At the edge's own wavevector, the next band of its spin lies 0.02 eV higher. Among the states within 0.1 eV of the edge, that vertical distance falls to zero.", "Holes: 22.6 mₑ along b, 29.9 along c and 51 along a, with a harmonic mean of 30.9. Within the layers the mass runs from 22.6 mₑ along b to 29.9 along c, with a harmonic mean of 25.8. Their density-of-states mass, with all bands and valleys, is 7.52 mₑ. At the edge's own wavevector, the next band of its spin lies 0.05 eV lower. Among the states within 0.1 eV of the edge, that vertical distance falls to zero.", "The gap of these bands, 0.61 eV, is well under HSE06's, 1.25, but HSE06 can overstate the gaps of such compounds, so either may be the nearer.", "The interpolation failed our checks on a uniform k-mesh of 27 points, so these masses are from one of 60, with any finer points near the band edges."], "on_the_method": {"known_error": "We have no test on magnets or on bands as narrow as its electrons' and holes', whose masses depend strongly on the functional and the U, and whose real carriers often hop as small polarons."}}, "run_times": {"this_property": ["r²SCAN+U single point with band energies, 13 runs (128 atoms, 3×3×3 k-mesh, spin-polarised): from 5.0 min (bands at 14 k-points) to 35 min (bands at 94 k-points) on 16 vCPUs, summing to 4.5 h.", "BoltzTraP2, band interpolation and Boltzmann transport, 2 runs (128 atoms, 32 bands): 4 s (14 irreducible k-points) and 4 s (179 irreducible k-points) on 4 vCPUs (Intel Xeon).", "Together these used 72 vCPU-hours."]}}